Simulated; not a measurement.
{"formula": "Ge", "space_group": "Fd-3m", "property": "relaxed structure and ground state", "method": {"name": "PBEsol", "program": "VASP 6.6.1", "in_general": "The crystal is relaxed with density functional theory in VASP, a plane-wave PAW code, using PBEsol, a GGA functional, with spin. DFT starts from a learned potential's guess (PET-MAD or PET-OMat) where that lies near the starting structure, and from the starting structure too where the guess goes far. A few collinear magnetic orders are tried wherever a moment survives, and the relaxation keeps the starting symmetry unless such an order lowers it. All this is at 0 K, for perfectly ordered crystals, without zero-point energy, spin–orbit coupling, a Hubbard U or long-range dispersion forces. VASP gives the energies, forces and stresses, and our own optimiser moves the atoms and the cell, with the stress corrected for the finite cutoff."}, "structure": {"origin_choice": 2, "cell": {"a": 5.674}, "sites": [["Ge", "8a", 0.125, 0.125, 0.125]], "relaxed_in": "PBEsol", "starting_structure": "a measured one from the Crystallography Open Database", "before_relaxation": {"space_group": "Fd-3m", "origin_choice": 2, "cell": {"a": 5.658}, "sites": [["Ge", "8a", 0.125, 0.125, 0.125]]}}, "values": {"volume_Å3_per_atom": 22.84, "density_g_per_cm3": 5.28, "formation_energy_eV_per_atom": 0.0, "band_gap_eV": 0.0, "magnetic_order": "none"}, "measured": ["Measured at 298 K: a = 5.658 Å (Hom et al., Journal of Applied Crystallography, 1975; COD 9011999). The relaxed volume is 0.8% larger."], "notes_on_the_results": {"notes": ["Relaxed Ge: space group Fd-3m, 2 atoms in the primitive cell, 22.84 Å³ per atom, 5.28 g/cm³", "Neighbours: Ge has 4 Ge at 2.46 Å [tetrahedron].", "Formation energy: 0.000 eV per atom, from Ge (space group Fd-3m).", "Magnetism: no moments survive from a start with parallel spins.", "Band gap (PBEsol): none, or under 0.05 eV, as the valence and conduction bands touch or nearly do. The density of states at the Fermi level, averaged over about 0.1 eV, is under 0.02 per eV per atom."]}, "run_times": {"this_calculation": ["VASP, PBEsol single point (2 atoms, 5×5×5 k-mesh, spin-polarised, light settings): 9 s on 16 vCPUs (Intel Xeon).", "The learned potential PET-OMat, finite-difference Hessian to precondition DFT's relaxation, 2 runs (2 atoms): 5 to 6 s each on 4 vCPUs (Intel Xeon).", "VASP, PBEsol relaxation, 2 runs (2 atoms, 3 steps): 23 s (13×13×13 k-mesh) and 28 s (1,024 k-points) on 16 vCPUs.", "VASP, PBEsol single point with band energies (2 atoms, 1,024 k-points, bands at 368 k-points): 28 s on 16 vCPUs (AMD EPYC).", "Together these used 24 vCPU-minutes."]}}